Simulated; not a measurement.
{"formula": "Hf6Zn6O", "space_group": "Fd-3m", "property": "core-level shift in X-ray photoemission", "of": {"line": "O 1s", "reference": "IrO₂, in space group 136"}, "method": {"name": "r²SCAN without spin–orbit coupling, with a core electron lifted to the Fermi level on one atom in a supercell of 26 atoms, and the valence electrons relaxed (ΔSCF). Our own script subtracts the reference crystal's result", "program": "VASP 6.6.1", "known_error": "In our tests on 43 lines of metals it missed the measured shifts by 0.3 eV on average, and Pd's and Pt's in intermetallics were about 0.6 too high."}, "notes": ["A positive shift is a higher binding energy than the reference's. The initial-state part is from the level's depth in the ground state, and the screening part is positive where the hole is screened less well than in the reference. Satellites, vibrations and surfaces are left out.", "The level's depth is from the crystal's own cell, and the screening part from two runs of the supercell with the same settings, with the hole and without. There the hole's atom is a species of its own, and the others may have softer PAW files.", "The reference was calculated at its measured structure."], "structure": {"origin_choice": 2, "cell": {"a": 11.871}, "sites": [["Hf", "48f", 0.4311, 0.125, 0.125], ["Zn", "16c", 0, 0, 0], ["Zn", "32e", 0.2071, 0.2071, 0.2071], ["O", "8b", 0.375, 0.375, 0.375]], "relaxed_in": "r²SCAN", "starting_structure": "a guess, made by putting other elements into another crystal's structure, and relaxing or resizing it with learned potentials"}, "values": {"binding_energy_from_the_fermi_level_eV": 531.75, "binding_energy_shift_eV": 1.75, "initial_state_part_eV": 1.22, "screening_part_eV": 0.53, "counted_from": "the Fermi level", "reference_counted_from": "the Fermi level"}, "ground_state": {"method": "r²SCAN", "program": "our DFT code", "energy_above_hull_meV_per_atom": 0, "magnetic_order": "none"}, "run_times": {"this_property": ["VASP, r²SCAN ground state with its core levels, 2 runs: 61 s (6 atoms, 1,408 k-points) and 4.8 min (26 atoms, 6×6×6 k-mesh) on 16 vCPUs.", "VASP, r²SCAN ΔSCF core-level binding energy from a ground state and a core-hole run, 2 runs: 3.8 min (26 atoms, 4×4×4 k-mesh) and 15 min (48 atoms, 75 k-points) on 16 vCPUs.", "Together these used 6.5 vCPU-hours.", "Its runs, timed or not, include those on its reference."]}}